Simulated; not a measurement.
{"step": "CH3O* → CH3* + O*", "face": "IrAl(110)", "about": "Part of a network of reactions for the thermal atomic layer deposition of IrAl on itself. The slab was cut from the crystal at rev-vdW-DF2's lattice (a = 3.006 Å), and is 6.5 Å thick, with its lowest 50% of atoms held and Al and Ir outermost. In rev-vdW-DF2 it had the lowest surface energy, by only 1 to 3%, of 8 endings of 5 low-index faces that aren't polar, each in its smallest cell, at chemical potentials midway between those of the film's equilibria with its two neighbouring solids. In rev-vdW-DF2's tests of this slab with Cl, CO and an adatom, a finer k-mesh than the energies' moved an energy of adsorption by up to 0.04 eV (2.2%), a wider cell (where the site was the same) by 0.02 eV (1.0%), and more held layers by 0.08 eV (4.1%), where the percentages are of those energies' mean size.", "method": "Plane-wave PAW DFT in our DFT code. rev-vdW-DF2 made the structures and vibrations, from starts that learned potentials proposed, and r²SCAN+rVV10, optB88-vdW and RPBE are single points on those structures. optB88-vdW is close kin to rev-vdW-DF2, so their agreement shows little, and RPBE has no dispersion, so it binds large fragments too weakly. A star marks what is adsorbed. Each fragment is alone in its cell on a clean face, where a film that grows is crowded and rough. Energies are electronic, with no zero-point energy unless they say so. The slab is Al32Ir32, with its lowest 32 atoms held, in a cell of 1.02 nm² by 22.5 Å, with a dipole correction. Its k-mesh is 2×2 shifted for structures and 3×3 for energies, which are extrapolated from a Gaussian smearing of 0.2 eV. Each energy had a search for lower electronic states. rev-vdW-DF2's also tested for a magnet, and the other methods have spin only where it found one. Wavenumbers are with the slab held still, so by the reduced mass the stretch of a bond to one of its atoms is too low, by up to about half where that atom is much the lighter. Reactants and products are each at their lowest found, and apart, from runs that aren't among those timed here. Atoms count as bonded within 1.22 times the sum of their covalent radii plus 0.1 Å, and hollows of different stacking aren't told apart.", "search": "The learned potential PET-MAD began 18 scans and 40 guesses with the bonds half made, and refined the lowest, which it also tried at 24 other places. Another learned potential climbed from 32 copies of the lowest tops. DFT tried 2 of the lowest paths, and a lower one may exist. Moves between sites and conformers are taken to be faster than the step. One calculator jumped between all these structures, which is the likely cause of any warning on its trajectory's energy.", "known_errors": ["Against 15 barriers of small molecules on Ru, Rh, Ir and NiAl, derived from measurements (three are those of functionals that match molecular beams, one of them RPBE), the mean absolute error was 0.41 eV (46% of the mean size) in rev-vdW-DF2, 0.50 (55%) in r²SCAN+rVV10, 0.35 (39%) in optB88-vdW and 0.16 (18%) in RPBE. On average rev-vdW-DF2 put the 7 from the gas 0.56 eV (77%) too low, the 5 splittings on the surface 0.29 eV (31%) too low and the 3 recombinations 0.28 eV (22%) too high. In rev-vdW-DF2, 29 differences between them of over 0.2 eV (0.87 on average) were 58% off, and 86% had the right sign. So rev-vdW-DF2 missed our pass mark (0.2 eV and 25%, with differences under 50% off and 85% right in sign). RPBE met it. Trends between faces are barely tested. No measured case had a halogen, a precursor or a large ligand, or was on Mo or a silicide.", "A random 162 steps were searched again on PET-MAD alone, about three times as hard and from another seed. In rev-vdW-DF2 its top was over 0.1 eV lower (about 14% of a typical barrier) in 24, and that much higher in 11. Only 10 of the lower ones were converged saddles that lead to the products, and those were at most 0.5 eV lower.", "As a test of the program alone, VASP made r²SCAN+rVV10 single points on the same structures for 1099 steps of smaller fragments without spin. Its barriers differed from our DFT code's by a mean 0.004 eV (0.6% of their mean size), and by at most 0.03."], "outcome": "The top is a saddle that was converged on DFT's forces, with a negative curvature along its mode. DFT relaxations from its two sides gave the structures before and after it. Those could stop at 0.05 eV/Å, so either may be a shelf and no true minimum.", "top_above_the_reactants_eV": {"rev-vdW-DF2": 1.52, "r²SCAN+rVV10": 1.65, "optB88-vdW": 1.49, "RPBE": 1.56, "range": "0.16 eV, 10% of their mean size (0.16 eV without RPBE)"}, "reaction_energy_eV": {"rev-vdW-DF2": -0.27, "r²SCAN+rVV10": -0.29, "optB88-vdW": -0.31, "RPBE": -0.27, "range": "0.04 eV, 14% of their mean size (0.04 eV without RPBE)", "signs": "agree"}, "rates": {"about": "By transition-state theory, at kT/h over the highest in free energy of the top and the two sides, with no tunnelling, diffusion or count of equivalent paths. Where two fragments meet, a constant is per site, and is to be multiplied by both coverages. The adsorbate's atoms vibrate harmonically on a rigid slab, with imaginary modes and those under 50 cm⁻¹ raised to that, which understates the entropy of what is loosely bound.", "°C": [200, 300, 400], "forward": {"rev-vdW-DF2_zero_point_change_to_the_top_eV": -0.11, "rev-vdW-DF2_prefactor_over_the_top_at_300_°C_per_s": "1.1e+13", "log10_rate_constant_per_s": {"rev-vdW-DF2": [-2.1, 0.6, 2.6], "r²SCAN+rVV10": [-3.4, -0.5, 1.6], "optB88-vdW": [-1.8, 0.9, 2.8], "RPBE": [-2.5, 0.3, 2.3], "range": [1.6, 1.4, 1.2], "range_without_RPBE": [1.6, 1.4, 1.2]}}, "backward": {"rev-vdW-DF2_zero_point_change_to_the_top_eV": -0.03, "rev-vdW-DF2_prefactor_over_the_top_at_300_°C_per_s": "3.2e+12", "log10_rate_constant_per_s": {"rev-vdW-DF2": [-6.4, -3.0, -0.7], "r²SCAN+rVV10": [-7.9, -4.3, -1.7], "optB88-vdW": [-6.4, -3.1, -0.7], "RPBE": [-6.7, -3.3, -0.9], "range": [1.5, 1.3, 1.0], "range_without_RPBE": [1.5, 1.3, 1.0]}}}, "in_rev-vdW-DF2": {"apart": {"CH3O*": "O to 2 Al and 1 Ir", "CH3*": "C to 1 Ir", "O*": "O to 2 Al and 1 Ir"}, "along_the_path": {"before": {"eV_against_the_top_on_the_structures_mesh": -1.55, "parting_C1–O5_Å": 1.45, "bonded": "O to 2 Al and 1 Ir"}, "top": {"eV_against_the_top_on_the_structures_mesh": 0.0, "parting_C1–O5_Å": 2.02, "bonded": "O to 2 Al and 1 Ir"}, "after": {"eV_against_the_top_on_the_structures_mesh": -1.69, "parting_C1–O5_Å": 2.8, "bonded": "C to 1 Ir; O to 2 Al and 1 Ir"}}, "at_the_top": {"bonds_to_the_slab_Å": {"O5–Al(s)": [1.88, 1.88], "O5–Ir(s)": [2.31]}, "own_bonds_Å": {"C1–H2": 1.09, "C1–H3": 1.09, "C1–H4": 1.09}, "bader_charge_e": -1.1, "bader_charges_e": {"C1": 0.02, "H2": 0.05, "H3": 0.07, "H4": 0.07, "O5": -1.3}, "work_function_eV": {"clean": 5.22, "with_it": 4.74}, "d_band_centre_of_the_bonded_atoms_when_clean_eV": -1.69, "largest_move_of_a_slab_atom_Å": 0.15, "wavenumbers_cm-1": "566i 96 148 156 213 331 433 630 803 1068 1363 1380 3003 3135 3170", "structure_Å": "C1 0.00 0.00 2.42; H2 -0.81 0.71 2.27; H3 0.88 0.43 2.90; H4 -0.31 -0.98 2.77; O5 1.25 -0.85 1.09; Al(s) 2.45 0.15 0.04; Al(s) 0.70 -2.32 0.03; Ir(s) -0.30 0.25 -0.23"}}, "run_times": ["a search for a fragment's poses with the learned potential PET-MAD (69 atoms): 197 s on 16 vCPUs (Intel Xeon).", "a search for a step's saddles with the learned potential PET-MAD (69 atoms): 541 s on 16 vCPUs (AMD EPYC).", "rev-vdW-DF2 search for a saddle and its ends in our DFT code, with the learned potential PET-MAD choosing the steps (69 atoms): 382 s on 16 vCPUs (AMD EPYC).", "rev-vdW-DF2 relaxation of a slab in our DFT code (64 atoms): 18 s on 16 vCPUs (AMD EPYC).", "rev-vdW-DF2 single point on a slab in our DFT code, with a search for lower electronic states, 3 runs (64 to 69 atoms): 18 to 173 s each on 16 vCPUs (AMD EPYC).", "r²SCAN+rVV10 single point on a slab in our DFT code, with a search for lower electronic states, 2 runs (64 to 69 atoms): 67 to 108 s each on 16 vCPUs (AMD EPYC).", "optB88-vdW single point on a slab in our DFT code, with a search for lower electronic states, 2 runs (64 to 69 atoms): 24 to 37 s each on 16 vCPUs (AMD EPYC, Intel Xeon).", "RPBE single point on a slab in our DFT code, with a search for lower electronic states, 2 runs (64 to 69 atoms): 18 to 25 s each on 16 vCPUs (AMD EPYC).", "searches for saddles and their ends with a learned potential, and not DFT (69 atoms): 7 s on one shared H100.", "rev-vdW-DF2 force constants of an adsorbate by finite differences in our DFT code (69 atoms): 584 s on 16 vCPUs (Intel Xeon)."]}